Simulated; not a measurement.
{"material": "Two layers of HfSe₂, antiparallel, under a vertical pressure of 8 GPa", "series": ["Two layers of HfSe₂, antiparallel: the vertical pressure changes"], "method": "Plane-wave PAW DFT in VASP, with static nuclei and a dipole correction, for a free-standing stack. It's relaxed in r²SCAN+rVV10 at 380 eV and 12×12 k-points, and again in each of rev-vdW-DF2, optB86b-vdW and LDA, on that method's own lattice. The lattice is the lone layer's. HSE06-D3(BJ) gives single points on the r²SCAN+rVV10 structures, at 350 eV and 9×9 k-points. Levels are generalised Kohn–Sham ones, on the mesh and the lines of symmetry, or for HSE06 on its mesh and at the main method's edges and valleys. Spin–orbit coupling is left out unless it's named, and starts with spin were tried in r²SCAN+rVV10. Each layer's type of structure is assumed, and it may never have been made in that form. The whole upper layer is shifted along the cell's long diagonal, and at each shift only its mean place in the plane is held. Each stacking keeps its symmetry, which in the hollows is threefold. Barriers and stresses are read from a Fourier series through those energies and slopes. The pressure is a constant force on the outermost atoms, whose work the energies include. Real bilayers switch by moving their walls, so the barrier gives no coercive field. The FFT grids are set by hand, so that compared runs share them, and VASP warns wherever one is under its accurate size.", "definitions": "In the eclipsed stacking the facing anions lie over each other, and the hollow ones are a third and two thirds of the cell's long diagonal from it. A stacking's letters are its planes' sites from the bottom, with capitals for the anions and a space between layers. Two layers are parallel if the sites run the same way from the first plane of each to its second. The binding energy is against the layers alone on the same lattice, per area of one interface, and a spacing is between the facing planes of atoms. The potential's step is the electrostatic potential in the vacuum above less that below, and so is positive where the dipole points up. An electron's vacuum level is that much higher below than above. The polarisation is the dipole per area, which is ε₀ times the step. The moved electrons are those that cross the middle of a gap as the layers are put together.", "known_errors": ["Against measurements, r²SCAN+rVV10's mean absolute error, as a share of their mean, is 16% for the steps of BN's and four dichalcogenides' parallel stacks of 2 to 6 layers (chiefly Wang et al., arXiv:2108.07659, and Cao et al., arXiv:2407.20303; 14 values, mostly too low; 18% in changes between like cases, with 13 of 16 the right way; mark met); 2.8% for a BN bilayer's steps up to 1.7 GPa (arXiv:2609.30491; 5 values, mostly too high; 13% in changes between like cases, with 10 of 10 the right way; mark met); 6% for the splittings at K between the layers of WSe₂ (2 values; 36% in changes between like cases, with 1 of 1 the right way; mark met); 7% for bilayers' shear modes (10 values, mostly too low; 29% in changes between like cases, with 4 of 4 the right way; mark met); 6% for their breathing modes (7 values, mostly too low; 48% in changes between like cases, with 5 of 5 the right way; mark met); 51% for a shear wall's width in WS₂ (Weston et al., arXiv:1911.12664, who don't define it; 1 value, too high; mark missed); 0.3% for hexagonal layers' lattice constants, against their bulk crystals' (11 values, mostly too high; 2.2% in changes between like cases, with 53 of 53 the right way; mark met); 1.6% for the distances between layers' middles, against their bulk crystals' (13 values, mostly too high; 3.4% in changes between like cases, with 67 of 67 the right way; mark met). The marks are our own, and were set beforehand.", "Barriers and binding energies weren't checked against measurements. In an early sample of these bilayers, the bridge's energy differs from the RPA's by 6% (40 cases, and 30% at worst) in r²SCAN+rVV10, and by 77% (40 cases, mostly above, and 124% at worst) in HSE06-D3(BJ). Neither the RPA nor HSE06-D3(BJ) has its own spacings, on which that energy depends steeply.", "The LDA has no long-range dispersion. Its binding energies in an early sample of bilayers differ from r²SCAN+rVV10's by 34% (144 cases, mostly below, and 50% at worst).", "In an early sample, Quantum ESPRESSO differs from VASP by 7% (47 cases, mostly below, and at worst −9.9 against +1.9 mV) in the step, and 11% (56 cases, mostly below, and 18% at worst) in the bridge's energy. Each such percentage is the sum of the differences' sizes over the sum of the values'. A later case can differ by more than the sample's worst.", "A Janus layer's own step differs between the codes through Quantum ESPRESSO's potentials, which were made for PBE. In one MoSSe layer its step is 11% under VASP's with PseudoDojo's and 5% over with SG15's, while harder potentials move VASP's by under 2%.", "Band edges and gaps weren't checked against measurements. These methods' gaps, HSE06's included, are usually under a free layer's quasiparticle gap."], "layers_from_the_bottom": [{"layer": "HfSe₂", "structure": "octahedral (T)", "r²SCAN+rVV10": {"own_lattice_constant_A": 3.748, "strain_percent": 0.0, "size_of_its_own_step_V": 0.0}}], "symmetry": "The two hollow stackings are each other's mirror images, with the same energy and opposite dipoles. So only the first is listed, and the bridge and the eclipsed stacking have no vertical dipole.", "lattice_constant_A": {"r²SCAN+rVV10": 3.748, "rev-vdW-DF2": 3.734, "optB86b-vdW": 3.728, "LDA": 3.674}, "stackings": {"first hollow": {"sites": "AbC AcB", "spacing_A": {"r²SCAN+rVV10": 2.627, "rev-vdW-DF2": 2.568, "optB86b-vdW": 2.57, "LDA": 2.503}, "potential's_step_mV": {"r²SCAN+rVV10": 76.3, "rev-vdW-DF2": 94.9, "optB86b-vdW": 97.5, "LDA": 125.2, "HSE06-D3(BJ)": 68.7}, "upward_force_left_on_the_upper_layer_eV_per_A_per_cell": {"HSE06-D3(BJ)": -0.234}, "electrons_moved_up_1e12_per_cm2": {"r²SCAN+rVV10": [-1.86]}, "rise_of_the_mean_potential_at_the_atoms_between_the_layers_mV": {"r²SCAN+rVV10": 56.2, "rev-vdW-DF2": 71.0, "rev-vdW-DF2 with spin–orbit coupling": 70.4, "optB86b-vdW": 73.3, "LDA": 91.2, "HSE06": 49.3}, "shear_mode_of_rigid_layers_per_cm": {"r²SCAN+rVV10": 24.6, "rev-vdW-DF2": 25.0, "optB86b-vdW": 25.0, "LDA": 24.8}, "breathing_mode_of_rigid_layers_per_cm": {"r²SCAN+rVV10": 56.1, "rev-vdW-DF2": 56.9, "optB86b-vdW": 56.8, "LDA": 59.1}, "gap_eV": {"r²SCAN+rVV10": 0.899, "rev-vdW-DF2": 0.445, "optB86b-vdW": 0.438, "LDA": 0.21, "HSE06": 1.226}, "valence_and_conduction_edges_against_the_vacuum_above_eV": {"r²SCAN+rVV10": [-5.848, -4.949], "rev-vdW-DF2": [-5.602, -5.157], "optB86b-vdW": [-5.553, -5.115], "LDA": [-5.469, -5.259], "HSE06": [-6.035, -4.809]}, "their_places": {"r²SCAN+rVV10": ["Γ, with 61% and 39% on the layers from the bottom", "M, with 34% and 66% on the layers from the bottom"], "rev-vdW-DF2 with spin–orbit coupling": ["Γ, with 61% and 39% on the layers from the bottom", "M, with 33% and 67% on the layers from the bottom"], "HSE06": ["Γ, with 59% and 41% on the layers from the bottom", "M, with 42% and 58% on the layers from the bottom"]}}, "bridge": {"sites": "midway between the hollows", "energy_over_the_first_hollow_meV_per_cell": {"r²SCAN+rVV10": 60.04, "LDA": 56.95, "HSE06-D3(BJ)": 72.74}, "spacing_A": {"r²SCAN+rVV10": 2.706, "LDA": 2.58}, "upward_force_left_on_the_upper_layer_eV_per_A_per_cell": {"HSE06-D3(BJ)": -0.221}}, "eclipsed": {"sites": "AbC CbA", "energy_over_the_first_hollow_meV_per_cell": {"r²SCAN+rVV10": 353.86, "rev-vdW-DF2": 350.33, "optB86b-vdW": 349.04, "LDA": 327.54, "HSE06-D3(BJ)": 409.14}, "spacing_A": {"r²SCAN+rVV10": 3.096, "rev-vdW-DF2": 3.043, "optB86b-vdW": 3.043, "LDA": 2.968}, "upward_force_left_on_the_upper_layer_eV_per_A_per_cell": {"HSE06-D3(BJ)": -0.178}}}, "sliding_between_the_hollows": {"change_in_the_step_from_the_first_to_the_second_mV": {"r²SCAN+rVV10": -152.7, "rev-vdW-DF2": -189.9, "optB86b-vdW": -194.9, "LDA": -250.4, "HSE06-D3(BJ)": -137.5}, "half_the_change_in_polarisation_pC_per_m": {"r²SCAN+rVV10": 0.676, "rev-vdW-DF2": 0.841, "optB86b-vdW": 0.863, "LDA": 1.108, "HSE06-D3(BJ)": 0.609}, "methods_agree_on_that_change's_sign": "yes", "barrier_from_the_lower_hollow_meV_per_cell": {"r²SCAN+rVV10": 60.04, "LDA": 56.95}, "barrier_from_the_lower_hollow_meV_per_A2": {"r²SCAN+rVV10": 4.934, "LDA": 4.871}, "largest_shear_stress_out_of_the_lower_hollow_MPa": {"r²SCAN+rVV10": 1138.0, "rev-vdW-DF2": 1161.0, "optB86b-vdW": 1159.0, "LDA": 1149.0}}, "lone_wall_between_opposite_domains": {"model": "These are worked out from each method's sliding curve and the layer's stiffness, by the continuum Frenkel–Kontorova model of two flat sheets that share the strain, and not from a cell with a wall in it. A shear wall runs along the slip, and a tensile one across it. The width is the slip over its steepest gradient.", "layer's_C11_and_C12_N_per_m": {"r²SCAN+rVV10": [78.9, 14.5], "rev-vdW-DF2": [72.4, 13.2], "optB86b-vdW": [73.1, 13.6], "LDA": [75.6, 14.1]}, "shear_wall's_energy_eV_per_nm": {"r²SCAN+rVV10": 1.425, "rev-vdW-DF2": 1.372, "optB86b-vdW": 1.371, "LDA": 1.36}, "shear_wall's_width_nm": {"r²SCAN+rVV10": 2.18, "rev-vdW-DF2": 2.07, "optB86b-vdW": 2.08, "LDA": 2.11}, "tensile_wall's_energy_eV_per_nm": {"r²SCAN+rVV10": 2.23, "rev-vdW-DF2": 2.146, "optB86b-vdW": 2.15, "LDA": 2.132}, "tensile_wall's_width_nm": {"r²SCAN+rVV10": 3.42, "rev-vdW-DF2": 3.24, "optB86b-vdW": 3.26, "LDA": 3.3}}, "r²SCAN+rVV10_along_the_long_diagonal": {"shift_from_the_eclipsed_stacking_A": [0.0, 1.082, 2.164, 2.705, 3.246], "energy_meV_per_cell": [353.86, 197.57, 0.0, 33.23, 60.04], "spacing_A": [3.096, 2.881, 2.627, 2.67, 2.706], "potential's_step_mV": [0.0, 31.6, 76.3, 58.7, 0.0]}, "r²SCAN+rVV10_structure_in_the_first_hollow": {"cell_A": [[3.2462, -1.8742, 0.0], [3.2462, 1.8742, 0.0], [0.0, 0.0, 24.0]], "fractional_positions": {"Se": "0.0000 0.0000 0.3192; 0.6667 0.6667 0.4453; 0.0000 0.0000 0.5547; 0.3333 0.3333 0.6807", "Hf": "0.3333 0.3333 0.3820; 0.6667 0.6667 0.6180"}}, "run_times": ["r²SCAN+rVV10 relaxation in VASP, 7 runs (3 to 6 atoms): 72 to 627 s each on 8 vCPUs (AMD EPYC, Intel Xeon).", "r²SCAN+rVV10 relaxation in VASP, 4 runs (6 atoms): 468 to 840 s each on 16 vCPUs (AMD EPYC, Intel Xeon).", "r²SCAN+rVV10 single point and bands in VASP (6 atoms): 114 s on 16 vCPUs (AMD EPYC).", "r²SCAN+rVV10 single points in VASP (6 atoms): 350 s on 8 vCPUs (AMD EPYC).", "rev-vdW-DF2 relaxation in VASP, 9 runs (3 to 6 atoms): 47 to 1,353 s each on 8 vCPUs (AMD EPYC).", "rev-vdW-DF2 single point and bands in VASP (6 atoms): 111 s on 8 vCPUs (Intel Xeon).", "rev-vdW-DF2 single point and bands with spin–orbit coupling in VASP (6 atoms): 428 s on 16 vCPUs (AMD EPYC).", "rev-vdW-DF2 single points in VASP (6 atoms): 330 s on 8 vCPUs (Intel Xeon).", "optB86b-vdW relaxation in VASP, 9 runs (3 to 6 atoms): 33 to 529 s each on 8 vCPUs (AMD EPYC, Intel Xeon).", "optB86b-vdW single point and bands in VASP (6 atoms): 59 s on 8 vCPUs (AMD EPYC).", "optB86b-vdW single points in VASP (6 atoms): 292 s on 8 vCPUs (AMD EPYC).", "LDA relaxation in VASP, 9 runs (3 to 6 atoms): 30 to 742 s each on 8 vCPUs (AMD EPYC, Intel Xeon).", "LDA single point and bands in VASP (6 atoms): 101 s on 8 vCPUs (AMD EPYC).", "LDA single points in VASP (6 atoms): 205 s on 8 vCPUs (Intel Xeon).", "HSE06-D3(BJ) single point in VASP, 3 runs (6 atoms): 595 to 2,297 s each on 32 vCPUs (AMD EPYC, Intel Xeon).", "r²SCAN+rVV10 single points with spin in VASP (6 atoms): 342 s on 8 vCPUs (Intel Xeon).", "r²SCAN+rVV10 single points of the layers, together and alone, in VASP (6 atoms): 199 s on 8 vCPUs (AMD EPYC)."]}